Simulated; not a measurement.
{"series": "The Rh–Se system: Hall coefficients", "what_changes": "the structure, and the share of Se where the formulas differ", "about": "These values are gathered from the members' own records, and the series may have further members that aren't given here. A pair of members is compared in the methods that have both. The methods disagree on it if two put it in opposite orders, each by more than any stated margin, and it's otherwise too close to tell if one is within that margin. Signs are counted likewise. A percentage is null where the mean size is within the margin. Agreement between methods doesn't show that they're right.", "quantities": [{"quantity": "the mean weak-field Hall coefficient at 295 K, for equal mean free paths, in 1e-10 m³/C", "methods_and_checks": ["Plane-wave PAW DFT, on perfect crystals at zero pressure, some of which may really be disordered, or stable only at another pressure or temperature. The main method is r²SCAN. Every method takes the main one's 0 K lattice. The transport is semiclassical, and the scattering isn't calculated: all states are assumed to have equal paths. The mean is a third of the Hall tensor's trace, and is negative for electrons. Our Hall coefficients missed their lab check, which was fixed beforehand for equal paths. In 15 nonmagnetic compounds at room temperature, two of them silicides and none an aluminide, the main method's differed from the measured ones by a median 59%, with one sign wrong, and 5 of 14 elements' signs were wrong too. For equal times the compounds' differed by 57%, with no sign wrong. With the phonons' own scattering they differed by 39%, with no sign wrong, in the 14 that gave a value. Most of the measurements are of films or were read off figures, and three doubtful ones were left out. Other studies of three of our worst misses, which we looked for only afterwards, differ from those used by up to tenfold and lie nearer to ours, so these figures may overstate our errors up to twofold."], "members": [{"member": "RhSe2 (Pa-3)", "note": "In HSE06 the program warned of a possible lower state, with a gap or unpaired spins, though true metals can get that warning too. None was searched for.", "r²SCAN": -2.24, "PBEsol": -2.09, "LAK": -2.29, "HSE06": -2.2, "r²SCAN with spin–orbit coupling": -2.1}, {"member": "RhSe2 (Pnma)", "note": "It has a gap, or nearly one, in LAK and HSE06, so it may be no metal. A hybrid's coarse mesh can open a false gap. In r²SCAN its bands' parts of the mean Hall coefficient for equal paths nearly cancel, so unequal scattering could change even its sign. There's no value in LAK and HSE06.", "r²SCAN": -28.8, "PBEsol": -9.38, "r²SCAN with spin–orbit coupling": -29.8}, {"member": "Rh3Se8 (R-3)", "note": "In r²SCAN its ρλ differs 5.3-fold between directions, so a polycrystal's Hall coefficient can lie far from this mean.", "r²SCAN": -15.9, "PBEsol": -15.1, "LAK": -15.5, "HSE06": -15.9, "r²SCAN with spin–orbit coupling": -16.0}], "agreement": {"margin": 0.05, "all methods": {"on_each_member's_sign": {"agree": 3, "disagree": 0}, "on_each_pair's_order": {"agree": 2, "disagree": 1}}, "PBEsol against r²SCAN": {"on_each_member's_sign": {"agree": 3, "disagree": 0}, "on_each_pair's_order": {"agree": 2, "disagree": 1}, "mean_difference": 6.79, "mean_absolute_difference_as_percent_of_the_mean_size": 43.4, "mean_absolute_difference_in_changes_between_members_as_percent_of_their_mean_size": 72.6}, "r²SCAN with spin–orbit coupling against r²SCAN": {"on_each_member's_sign": {"agree": 3, "disagree": 0}, "on_each_pair's_order": {"agree": 3, "disagree": 0}, "mean_difference": -0.32, "mean_absolute_difference_as_percent_of_the_mean_size": 2.6, "mean_absolute_difference_in_changes_between_members_as_percent_of_their_mean_size": 4.3}, "LAK against r²SCAN": {"on_each_member's_sign": {"agree": 2, "disagree": 0}, "on_each_pair's_order": {"agree": 1, "disagree": 0}, "mean_difference": 0.175, "mean_absolute_difference_as_percent_of_the_mean_size": 2.5, "mean_absolute_difference_in_changes_between_members_as_percent_of_their_mean_size": 3.3}, "HSE06 against r²SCAN": {"on_each_member's_sign": {"agree": 2, "disagree": 0}, "on_each_pair's_order": {"agree": 1, "disagree": 0}, "mean_difference": 0.02, "mean_absolute_difference_as_percent_of_the_mean_size": 0.2, "mean_absolute_difference_in_changes_between_members_as_percent_of_their_mean_size": 0.3}}}, {"quantity": "the mean weak-field Hall coefficient at 295 K, for equal relaxation times, in 1e-10 m³/C", "methods_and_checks": ["Plane-wave PAW DFT, on perfect crystals at zero pressure, some of which may really be disordered, or stable only at another pressure or temperature. The main method is r²SCAN. Every method takes the main one's 0 K lattice. The transport is semiclassical, and the scattering isn't calculated: all states are assumed to have equal times. The mean is a third of the Hall tensor's trace, and is negative for electrons. Our Hall coefficients missed their lab check, which was fixed beforehand for equal paths. In 15 nonmagnetic compounds at room temperature, two of them silicides and none an aluminide, the main method's differed from the measured ones by a median 59%, with one sign wrong, and 5 of 14 elements' signs were wrong too. For equal times the compounds' differed by 57%, with no sign wrong. With the phonons' own scattering they differed by 39%, with no sign wrong, in the 14 that gave a value. Most of the measurements are of films or were read off figures, and three doubtful ones were left out. Other studies of three of our worst misses, which we looked for only afterwards, differ from those used by up to tenfold and lie nearer to ours, so these figures may overstate our errors up to twofold."], "members": [{"member": "RhSe2 (Pa-3)", "note": "In HSE06 the program warned of a possible lower state, with a gap or unpaired spins, though true metals can get that warning too. None was searched for.", "r²SCAN": -2.3, "PBEsol": -2.23, "LAK": -2.54, "HSE06": -2.71, "r²SCAN with spin–orbit coupling": -2.3}, {"member": "RhSe2 (Pnma)", "note": "It has a gap, or nearly one, in LAK and HSE06, so it may be no metal. A hybrid's coarse mesh can open a false gap. In r²SCAN its bands' parts of the mean Hall coefficient for equal paths nearly cancel, so unequal scattering could change even its sign. There's no value in LAK and HSE06.", "r²SCAN": -81.9, "PBEsol": -29.2, "r²SCAN with spin–orbit coupling": -79.5}, {"member": "Rh3Se8 (R-3)", "note": "In r²SCAN its ρλ differs 5.3-fold between directions, so a polycrystal's Hall coefficient can lie far from this mean.", "r²SCAN": -7.14, "PBEsol": -7.29, "LAK": -7.01, "HSE06": -4.16, "r²SCAN with spin–orbit coupling": -7.19}], "agreement": {"margin": 0.05, "all methods": {"on_each_member's_sign": {"agree": 3, "disagree": 0}, "on_each_pair's_order": {"agree": 3, "disagree": 0}}, "PBEsol against r²SCAN": {"on_each_member's_sign": {"agree": 3, "disagree": 0}, "on_each_pair's_order": {"agree": 3, "disagree": 0}, "mean_difference": 17.5, "mean_absolute_difference_as_percent_of_the_mean_size": 57.9, "mean_absolute_difference_in_changes_between_members_as_percent_of_their_mean_size": 66.4}, "r²SCAN with spin–orbit coupling against r²SCAN": {"on_each_member's_sign": {"agree": 3, "disagree": 0}, "on_each_pair's_order": {"agree": 3, "disagree": 0}, "mean_difference": 0.783, "mean_absolute_difference_as_percent_of_the_mean_size": 2.7, "mean_absolute_difference_in_changes_between_members_as_percent_of_their_mean_size": 3.1}, "LAK against r²SCAN": {"on_each_member's_sign": {"agree": 2, "disagree": 0}, "on_each_pair's_order": {"agree": 1, "disagree": 0}, "mean_difference": -0.055, "mean_absolute_difference_as_percent_of_the_mean_size": 3.9, "mean_absolute_difference_in_changes_between_members_as_percent_of_their_mean_size": 7.6}, "HSE06 against r²SCAN": {"on_each_member's_sign": {"agree": 2, "disagree": 0}, "on_each_pair's_order": {"agree": 1, "disagree": 0}, "mean_difference": 1.28, "mean_absolute_difference_as_percent_of_the_mean_size": 35.9, "mean_absolute_difference_in_changes_between_members_as_percent_of_their_mean_size": 70.0}}}, {"quantity": "the transverse magnetoresistance at 295 K, in 10 T and for a path of 10 nm, in %", "methods_and_checks": ["Plane-wave PAW DFT, on perfect crystals at zero pressure, some of which may really be disordered, or stable only at another pressure or temperature. The main method is r²SCAN. Every method takes the main one's 0 K lattice. The transport is semiclassical, and the scattering isn't calculated: all states are assumed to have equal paths. It's a mean over three axes at right angles, and has no lab check."], "members": [{"member": "RhSe2 (Pa-3)", "note": "In HSE06 the program warned of a possible lower state, with a gap or unpaired spins, though true metals can get that warning too. None was searched for.", "r²SCAN": 2.0, "PBEsol": 2.0, "LAK": 1.9, "HSE06": 2.2, "r²SCAN with spin–orbit coupling": 2.7}, {"member": "RhSe2 (Pnma)", "note": "It has a gap, or nearly one, in LAK and HSE06, so it may be no metal. A hybrid's coarse mesh can open a false gap. There's no value in LAK and HSE06.", "r²SCAN": 1.6, "PBEsol": 1.7, "r²SCAN with spin–orbit coupling": 3.0}, {"member": "Rh3Se8 (R-3)", "r²SCAN": 0.63, "PBEsol": 0.67, "LAK": 0.6, "HSE06": 0.7, "r²SCAN with spin–orbit coupling": 0.62}], "agreement": {"margin": 0.01, "all methods": {"on_each_member's_sign": {"agree": 3, "disagree": 0}, "on_each_pair's_order": {"agree": 2, "disagree": 1}}, "PBEsol against r²SCAN": {"on_each_member's_sign": {"agree": 3, "disagree": 0}, "on_each_pair's_order": {"agree": 3, "disagree": 0}, "mean_difference": 0.0467, "mean_absolute_difference_as_percent_of_the_mean_size": 3.3, "mean_absolute_difference_in_changes_between_members_as_percent_of_their_mean_size": 7.3}, "r²SCAN with spin–orbit coupling against r²SCAN": {"on_each_member's_sign": {"agree": 3, "disagree": 0}, "on_each_pair's_order": {"agree": 2, "disagree": 1}, "mean_difference": 0.697, "mean_absolute_difference_as_percent_of_the_mean_size": 49.9, "mean_absolute_difference_in_changes_between_members_as_percent_of_their_mean_size": 102.9}, "LAK against r²SCAN": {"on_each_member's_sign": {"agree": 2, "disagree": 0}, "on_each_pair's_order": {"agree": 1, "disagree": 0}, "mean_difference": -0.065, "mean_absolute_difference_as_percent_of_the_mean_size": 4.9, "mean_absolute_difference_in_changes_between_members_as_percent_of_their_mean_size": 5.1}, "HSE06 against r²SCAN": {"on_each_member's_sign": {"agree": 2, "disagree": 0}, "on_each_pair's_order": {"agree": 1, "disagree": 0}, "mean_difference": 0.135, "mean_absolute_difference_as_percent_of_the_mean_size": 10.3, "mean_absolute_difference_in_changes_between_members_as_percent_of_their_mean_size": 9.5}}}]}